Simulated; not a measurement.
{"formula": "ThCo", "space_group": "Cmcm", "property": "Bader charges", "method": {"name": "r²SCAN, with Bader's analysis of the density", "program": "our DFT code", "known_error": "In our tests on over 100 crystals, our DFT code's and VASP's mean charges of an element differed by 0.01 e in the median, and by about 0.3 e at most, in perchlorates, where our DFT code's match a calculation with all the electrons."}, "notes": ["A Bader charge is not an oxidation state: in a salt it's usually smaller, and in an alloy it also counts how the atoms share the space.", "Our own script averages the atoms' charges, and gives any maximum of the density on a bond between two like atoms of a non-metal or metalloid to those atoms.", "Electrons between the atoms, as in an electride, count as an atom's unless the density has a maximum there.", "The values leave out spin–orbit coupling."], "caution": "The crystal's structure or ground state is in some doubt; see the notes after the results.", "structure": {"cell": {"a": 3.691, "b": 11.252, "c": 3.933}, "sites": [["Th", "4c", 0, 0.1322, 0.25], ["Co", "4c", 0, 0.4088, 0.25]], "relaxed_in": "r²SCAN", "starting_structure": "a measured one from the Crystallography Open Database"}, "values": {"mean_charges_e": {"Th": 1.17, "Co": -1.17}, "mean_basin_volumes_Å3": {"Th": 23.1, "Co": 17.7}}, "ground_state": {"method": "r²SCAN", "program": "our DFT code", "energy_above_hull_meV_per_atom": 0, "magnetic_order": "none"}, "notes_on_the_results": {"notes": ["The remaining notes are on the crystal's structure and ground state.", "Only estimates put some other structures of this formula higher, so one may still be lower. They rest partly on a stored DFT result in our DFT code's r²SCAN, and partly on structures that a learned potential relaxed, and DFT didn't."]}, "run_times": {"this_property": ["Our DFT code, r²SCAN single point with Bader charges (4 atoms, 2,700 k-points): 30 s on 4 vCPUs (AMD EPYC)."]}}